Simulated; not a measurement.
{"formula": "Ba2IrCuGa6", "space_group": "R-3m", "property": "electric field gradients and quadrupole couplings", "method": {"name": "r²SCAN", "program": "dft", "known_error": "These runs use's own PAW data, which differ from the ground state's."}, "notes": ["The gradients are for atoms at rest. Vzz is the tensor's principal value of largest size. A coupling is the size of eQVzz/h, for the isotope's tabulated quadrupole moment Q (Stone, IAEA, INDC(NDS)-0833, 2021).", "Spin–orbit coupling is left out, which can move the gradients at and beside Ir. In our tests it moved some heavy elements' by next to nothing, and Bi's in Bi₂Se₃ by over half."], "caution": "Some of these results are doubtful; see the notes after them.", "values": {"sites": {"Ba": {"Vzz_1e21_V_per_m2": -10.7, "asymmetry": 0.0, "isotope": "137Ba", "quadrupole_coupling_size_MHz": 61.3, "highest_NQR_line_MHz": 30.6}, "Ir": {"Vzz_1e21_V_per_m2": 8.62, "asymmetry": 0.01, "Vzz_axis": "along c", "isotope": "191Ir", "quadrupole_coupling_size_MHz": 170, "highest_NQR_line_MHz": 85.0}, "Cu": {"Vzz_1e21_V_per_m2": 1.92, "asymmetry": 0.0, "isotope": "63Cu", "quadrupole_coupling_size_MHz": 10.2, "highest_NQR_line_MHz": 5.1}, "Ga": {"Vzz_1e21_V_per_m2": -10.1, "asymmetry": 0.23, "isotope": "69Ga", "quadrupole_coupling_size_MHz": 41.7, "highest_NQR_line_MHz": 21.1}}}, "structure": {"cell": {"a": 6.583, "c": 17.648}, "sites": [["Ba", "6c", 0, 0, 0.2059], ["Ir", "3a", 0, 0, 0], ["Cu", "3b", 0, 0, 0.5], ["Ga", "18h", 0.1329, 0.8671, 0.614]], "relaxed_in": "r²SCAN", "starting_structure": "a calculated one from the Alexandria database"}, "ground_state": {"method": "r²SCAN", "program": "dft", "energy_above_hull_meV_per_atom": 64, "magnetic_order": "none"}, "notes_on_the_results": {"notes": ["By Löwdin's projections in the DFT code, Ir's d orbitals hold 8.13 electrons, and dxy + dx²−y² − (dxz + dyz)/2 − dz² is −0.11, with z along the axis of Vzz. These counts move charge from anions to cations, so they compare only between sites with like neighbours, and to about 0.03 electron. A positive imbalance makes Vzz more positive, but uneven p orbitals, which aren't counted, often outweigh it.", "The gradient at Ir is less sure than the known error says.", "At Ba, Cu and Ga, a coarser mesh of k-points may change the gradient by up to a quarter, or by 0.04 × 10²¹ V/m² where it is small.", "The remaining notes are on the crystal's structure and ground state.", "The crystal's relaxation began in space group C2/m with 10 atoms in the primitive cell, and ended within 0.03 Å of the higher symmetry of space group R-3m."]}, "run_times": {"this_property": ["r²SCAN single point with electric field gradients (10 atoms, 2,000 k-points): 85 s on 16 vCPUs (Intel Xeon).", "r²SCAN single point with electric field gradients on a coarser k-mesh as a check (10 atoms, 864 k-points): 1.9 min on 4 vCPUs (Intel Xeon).", "r²SCAN single point (10 atoms, 400 k-points): 18 s on 16 vCPUs (AMD EPYC).", "Together these used 35 vCPU-minutes."]}}